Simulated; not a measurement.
{"formula": "YbRh2Ge2", "space_group": "I4/mmm", "property": "plasma frequency and Fermi velocity", "method": {"name": "r²SCAN", "program": "The DFT code and BoltzTraP2 26.3.1", "known_error": "In our tests on 28 metals, its plasma frequencies missed the measured ones by 13% in the median and were mostly too high, most of all in the magnets Fe and FeSn, at 1.7 and 2.6 times the measured."}, "notes": ["BoltzTraP2 interpolated the bands from 210 irreducible k-points. The sums over the Fermi surface are at 300 K, without spin–orbit coupling. The plasma frequency is Drude's, unscreened. All electrons are taken to have one mean free path λ, which isn't calculated. Correlations that make electrons heavier are left out.", "The remaining notes are on the crystal's structure and ground state.", "r²SCAN binds trivalent Yb too weakly, by about 0.6 eV for each Yb atom beyond its usual error, and divalent YbCl₂ by 0.4, in our tests against measurement. It also puts Yb's filled 4f levels too high, which narrows the gap of a compound of divalent Yb or closes it."], "caution": "The crystal's structure or ground state is in some doubt; see the notes after the results.", "structure": {"cell": {"a": 4.118, "c": 10.319}, "sites": [["Yb", "2a", 0, 0, 0], ["Rh", "4d", 0, 0.5, 0.25], ["Ge", "4e", 0, 0, 0.3761]], "relaxed_in": "r²SCAN", "starting_structure": "a calculated one from the Materials Project"}, "values": {"plasma_frequency_eV": 3.77, "rms_fermi_velocity_1e5_m_per_s": 4.47, "resistivity_times_mean_free_path_1e-16_ohm_m2": 15.9, "lowest_plasma_frequency_eV": 3.38, "highest_plasma_frequency_eV": 4.46, "resistivity_times_mean_free_path_along_best_axis_1e-16_ohm_m2": 11.6, "resistivity_times_mean_free_path_along_worst_axis_1e-16_ohm_m2": 19.4}, "ground_state": {"method": "r²SCAN", "program": "dft", "energy_above_hull_meV_per_atom": 0, "magnetic_order": "none"}, "notes_on_the_results": {"notes": ["The plasma frequency is 3.38 eV in the ab plane and 4.46 along c, with a root mean square of 3.77. On their own k-mesh, these sums have 0.48 states per eV and atom at the Fermi level.", "The resistivity times λ is 19.4 × 10⁻¹⁶ Ω m² in the ab plane and 11.6 along c, with a harmonic mean of 15.9.", "The remaining notes are on the crystal's structure and ground state.", "Spin–orbit coupling takes the ground state's density of states at the Fermi level from 0.49 to 1.03 per eV per atom. So large a change may come from a sharp peak, and is then unreliable."]}, "run_times": {"this_property": ["r²SCAN single point with band energies, 3 runs (5 atoms, 512 k-points): from 15 s (bands at 89 k-points) to 26 s (bands at 320 k-points) on 4 vCPUs (AMD EPYC), summing to 60 s.", "BoltzTraP2, band interpolation and Boltzmann transport, 2 runs (5 atoms, 11 bands): 9 s (89 irreducible k-points) and 11 s (210 irreducible k-points) on 4 vCPUs (AMD EPYC).", "Together these used 5.3 vCPU-minutes."]}}